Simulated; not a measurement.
{"formula": "CaPd4GaSn2", "space_group": "R-3m", "property": "orbital make-up of the electronic states", "method": {"name": "r²SCAN, with Löwdin's projections of the states", "program": "our DFT code", "known_error": "In our tests on 61 crystals, our DFT code and VASP agreed within 0.05 eV on a centre and 1 point on a share nine times in ten, but another choice of orbitals often changes a share by 10 to 60% of itself, and typically moves a centre by 0.1 eV, or by 0.3 for an early metal's d and 0.7 for a metal's p."}, "notes": ["Our DFT code projects the states on free atoms' orbitals, made orthogonal by Löwdin's method, and our own script averages over energy, so counts and shares are approximate.", "A shell's centre is the mean energy of the middle 80% of its filled states, over all its element's atoms, and its marks are the means around their 10% and 90% points. Its count includes its share of the bonds, so a formally empty shell has one too.", "Energies are from the Fermi level, and states are counted down to −12 eV, or −17 for Ga 4s, Ga 4p, Sn 5s and Sn 5p. A shell may have gaps between its marks, so its centre is a mean and needn't be a level. Weight in a distant band can pull a mark far out, and the centre too.", "Densities of states are of both spins, and are converged to about 5%, except beside narrow peaks and in dips. Those at the Fermi level are averaged over about 0.1 eV, so beside a steep edge they take in its tail.", "The rest of the states lies in shells that aren't named, such as most elements' outer s, or in no orbital, as between the atoms. Most metals' empty p shells aren't projected on, so their neighbours' counts and shares take in part of that weight.", "The empty d shell of Ca is projected on for the shares, and not for the counts.", "The d shell of Ca is wide enough to take in part of the neighbours' states, so its weight at the Fermi level can be too high.", "These states are calculated without spin–orbit coupling, which would split Sn 5p."], "values": {"filled_shells": {"Pd 4d": {"electrons_per_atom": 9.4, "centre_eV": -3.38, "lower_mark_eV": -4.9, "upper_mark_eV": -2.0}, "Ga 4s": {"electrons_per_atom": 1.2, "centre_eV": -7.32, "lower_mark_eV": -9.7, "upper_mark_eV": -1.9}, "Ga 4p": {"electrons_per_atom": 2.1, "centre_eV": -4.3, "lower_mark_eV": -8.4, "upper_mark_eV": -0.9}, "Sn 5s": {"electrons_per_atom": 1.4, "centre_eV": -7.83, "lower_mark_eV": -9.5, "upper_mark_eV": -2.2}, "Sn 5p": {"electrons_per_atom": 2.9, "centre_eV": -3.25, "lower_mark_eV": -5.8, "upper_mark_eV": -0.6}}, "states_at_the_fermi_level_per_eV_per_atom": 0.38, "mean_states_per_eV_per_atom_in_ranges_from_the_fermi_level": {"−1.5 to 0 eV": 0.44, "−0.3 to 0 eV": 0.4, "0 to 0.3 eV": 0.37, "0 to 1.5 eV": 0.34}, "shares_at_the_fermi_level_percent": {"Sn 5p": 32, "Pd 4d": 31, "Ca 3d": 11, "Ga 4p": 7, "Sn 5s": 5, "Ga 4s": 3, "the rest": 11}, "states_at_the_fermi_level_per_eV_per_atom_of_its_element": {"Ca 3d": 0.34, "Pd 4d": 0.24, "Ga 4s": 0.091, "Ga 4p": 0.22, "Sn 5s": 0.08, "Sn 5p": 0.48}}, "structure": {"cell": {"a": 4.511, "c": 25.833}, "sites": [["Ca", "3a", 0, 0, 0], ["Pd", "6c", 0, 0, 0.1387], ["Pd", "6c", 0, 0, 0.4047], ["Ga", "3b", 0, 0, 0.5], ["Sn", "6c", 0, 0, 0.2482]], "relaxed_in": "r²SCAN", "starting_structure": "a calculated one from the Alexandria database"}, "ground_state": {"method": "r²SCAN", "program": "our DFT code", "energy_above_hull_meV_per_atom": 85, "magnetic_order": "none"}, "notes_on_the_results": {"notes": ["Within 1.5 eV of the Fermi level the density of states, per eV and atom and averaged over about 0.1 eV, is highest (0.58) at −1.15 eV. Within 1.5 eV of the Fermi level it is lowest (0.25) at +1.40 eV."]}, "run_times": {"this_property": ["Our DFT code, r²SCAN single point with density of states, 2 runs (8 atoms, 9×9×9 k-mesh, 17×17×17 k-mesh for the density of states): 24 to 26 s each on 16 vCPUs (AMD EPYC).", "Of these, the runs added for the analysis of the shells (methods run: r²SCAN) used 6.9 vCPU-minutes.", "Of these, the runs added for the analysis of the Fermi level (methods run: r²SCAN) used 6.4 vCPU-minutes.", "A calculation may also rest on runs that weren't added for it."]}}